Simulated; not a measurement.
{"material": "amorphous Si₆₂Al₃₈ oxide", "nominal_atomic_percent": {"Al": 13.52, "O": 64.41, "Si": 22.06}, "how_its_cells_were_made": "The learned potential PET-MAD-S 1.6 cooled 6 melts of about 103 atoms (starting temperature 3800 to 4400 K) at 83 to 96 K/ps, with its pressure corrected to DFT's, to 45% of their starting temperature, and then to 300 K in a few ps. VASP, in r²SCAN+rVV10 without spin, then relaxed each glass's atoms and volume at 0 K. Springs kept the hot anions from pairing. So fast a quench leaves more disorder than a real glass has, and the composition may really crystallise or unmix.", "cell": "Number 6 of 6. One cell's values scatter about the glass's.", "atoms_in_the_cell": {"Al": 14, "O": 67, "Si": 23}, "structure": {"method": "A learned potential's quench, last relaxed in r²SCAN+rVV10 by our DFT code.", "cubic_cell_side_angstrom": 11.58, "positions_angstrom": {"Al": [[6.96, 0.31, 3.14], [4.79, 2.03, 7.91], [0.18, 11.07, 8.83], [7.29, 4.96, 7.38], [3.49, 7.19, 3.91], [3.03, 6.79, 7.15], [4.5, 11.57, 5.64], [6.91, 0.79, 5.8], [0.05, 1.5, 3.1], [1.74, 1.39, 7.98], [0.43, 11.18, 5.6], [11.54, 2.66, 5.95], [2.69, 0.99, 10.37], [4.89, 9.77, 2.5]], "O": [[6.41, 9.95, 11.39], [1.48, 10.07, 4.81], [2.72, 2.2, 0.01], [1.4, 10.06, 0.56], [8.25, 1.42, 8.78], [10.24, 2.95, 9.67], [10.19, 4.2, 0.42], [5.89, 11.5, 4.58], [2.53, 5.28, 6.45], [2.57, 6.66, 2.57], [5.68, 11.4, 1.86], [10.89, 8.44, 0.43], [4.96, 6.45, 4.3], [2.23, 6.89, 8.7], [1.53, 2.78, 6.89], [8.3, 0.18, 4.38], [6.58, 5.69, 8.73], [9.64, 1.68, 0.34], [8.39, 9.14, 4.72], [10.97, 3.01, 2.78], [10.43, 10.52, 5.66], [3.36, 0.89, 4.69], [5.91, 2.6, 9.08], [6.92, 2.49, 5.56], [8.53, 3.88, 7.8], [10.41, 10.87, 0.01], [8.82, 8.66, 2.11], [4.48, 6.56, 10.08], [3.72, 10.17, 6.22], [2.65, 3.4, 4.64], [6.46, 9.26, 2.96], [8.09, 11.21, 6.72], [3.99, 2.56, 2.48], [0.3, 9.67, 9.8], [3.46, 11.18, 10.92], [3.9, 9.36, 1.2], [10.64, 0.27, 2.41], [3.33, 1.46, 8.73], [6.37, 8.22, 9.32], [10.11, 11.24, 8.45], [1.01, 11.53, 7.25], [4.7, 7.13, 7.5], [2.31, 6.35, 11.43], [9.27, 6.48, 0.74], [7.02, 5.67, 5.9], [4.16, 3.22, 6.84], [3.78, 9.07, 3.79], [7.94, 3.21, 10.74], [10.43, 2.12, 7.18], [2.72, 7.74, 5.54], [7.47, 6.91, 3.64], [5.47, 0.72, 6.94], [1.79, 1.82, 2.62], [6.5, 4.44, 3.69], [11.2, 4.12, 5.14], [1.07, 0.88, 9.57], [2.94, 8.68, 10.44], [8.87, 3.43, 4.32], [7.69, 10.43, 9.23], [8.12, 11.44, 1.42], [9.97, 5.35, 2.96], [6.65, 0.94, 11.03], [0.27, 1.24, 4.87], [8.49, 8.55, 10.96], [7.06, 2.01, 2.93], [2.22, 4.29, 1.49], [0.28, 6.0, 1.36]], "Si": [[8.58, 11.36, 8.32], [10.27, 4.02, 3.82], [7.31, 3.1, 4.08], [8.92, 10.56, 5.27], [9.46, 2.71, 8.28], [2.94, 7.1, 10.14], [10.36, 5.49, 1.39], [6.67, 11.34, 0.55], [1.89, 5.88, 1.33], [3.06, 2.13, 3.75], [9.74, 0.27, 1.1], [7.78, 8.45, 3.35], [5.52, 6.89, 8.87], [9.34, 8.07, 0.68], [2.86, 9.35, 5.16], [2.8, 3.76, 6.23], [9.53, 3.06, 11.14], [2.95, 9.81, 0.0], [0.01, 9.74, 11.37], [7.23, 9.2, 10.21], [7.08, 2.09, 10.0], [6.45, 5.89, 4.4], [2.71, 2.79, 1.45]]}}, "density": {"method": "The volume that VASP's r²SCAN+rVV10 gave after the learned potential's quench.", "known_error": "It was 4% from the measured density (root mean square) in 45 oxide glasses and dense films.", "g_per_cm3": 2.24}, "thermal_conductivity": {"method": "Calculated by the harmonic theory of Allen and Feldman, in r²SCAN+rVV10 without spin, by our plane-wave PAW DFT code. That relaxed the cell's atoms again at its volume, to 0.003 eV/Å, and found its force constants by perturbation theory, at 500 eV and Γ. They were interpolated to 4×4×4 wavevectors, with the long-ranged forces of the Born charges. A mode's diffusivity sums its couplings to the others by the heat flux, and we gave that sum's delta function a Gaussian's standard deviation of 1.4 meV, which is four spacings of the lower half of the modes. The modes have Bose–Einstein statistics, and the structure is frozen at every temperature. Anharmonicity, the long free paths of sound waves, any electrons' heat and a film's interfaces are left out.", "known_error": "It usually reads low, and it failed its check on films. For about 55 bulk oxide glasses at room temperature, it gave a median 0.8 of the measured value, and 0.65 to 1.1 for eight in ten. About a quarter of those were measured as diffusivities, which we multiplied by our own heat capacities. For 19 oxide and nitride films the median was 0.8 too, but that range was 0.5 to 1.6, and it predicted the changes between one laboratory's films no better than assuming none. In–Zn and In–Ga–Zn oxides read 0.45 to 0.75, and no oxide of Hf or Zr could be checked. Other temperatures are nearly unchecked, and the cold values can be much lower still, as Si₃N₄'s was at 100 K.", "at_300_k_w_per_m_k": 0.912, "along_x_y_and_z_at_300_k_w_per_m_k": [0.873, 0.881, 0.983], "by_temperature_w_per_m_k": {"100 K": 0.449, "150 K": 0.629, "200 K": 0.754, "250 K": 0.845, "300 K": 0.912, "400 K": 1.0, "500 K": 1.06, "600 K": 1.1}}, "dielectric_response": {"method": "Perturbation theory in r²SCAN+rVV10 by our DFT code, on a shifted 2×2×2 mesh, with the ions' part from the harmonic modes at Γ. One soft mode can dominate that part in a cell.", "known_error": "These weren't themselves checked against measurements. In 356 oxide cells both constants were a median 2% above those of a method in VASP, whose static constant erred by about 25% against measured oxides. That one was 1.6 to 1.8 times too high for five of nine films with much La or Zr, and only 0.4 to 0.6 of the four highest measured constants, those of Nb₂O₅, SrTa₂O₆, LaLuO₃ and a bismuth borate.", "electronic_dielectric_constant": 2.19, "static_dielectric_constant": 4.48, "mean_born_charges_e": {"Al": 2.61, "O": -1.63, "Si": 3.16}}, "run_times": ["r²SCAN+rVV10 relaxation, perturbation theory with a field and Allen–Feldman sums in our DFT code (104 atoms): 474 s on 16 vCPUs (AMD EPYC)."]}